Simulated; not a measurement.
{"material": "amorphous Si₀.₇Al₀.₃O₁.₈₅ on GaN", "family": "amorphous insulators on GaN and silicon carbide", "design": {"channel": "GaN", "host": "Si", "guest": "Al", "share": 0.3, "nitrogen": 0}, "what": "one cell of amorphous Si₀.₇Al₀.₃O₁.₈₅", "formula": "Al12O74Si28", "method": "Quenched from the melt with the learned potential PET-MAD, which also gave the vibrations, and relaxed with its cell in r²SCAN (our DFT code). The gap with vibrations is from one snapshot, so its difference from the gap at rest is noisy. A gap is at Γ. It passes over one filled level for every 20 anions, and up to as many empty ones that are spread over fewer than ten atoms. The optical permittivity is from r²SCAN in VASP.", "check_against_measurements": {"summary": "Barriers for holes were compared with 18 photoemission values from three groups, mostly of simple oxides on GaN. A change of insulator within one group's values was 0.63 eV off, against 1.03 eV for predicting no change, but among the metal oxides alone it was hardly better than predicting no change. Barriers for electrons failed the same check (1.6 eV off, no better than no change), and oxynitrides, the interface's own dipole and the other properties are unchecked.", "properties": {"barrier for holes": {"bar": "missed, with an error in a change of 0.63 eV, where 0.5 was allowed and predicting no change gives 1.03", "least_change_taken_as_resolved": "0.65 eV"}}, "failed": {"barrier for electrons": "an error in a change of 1.63 eV, against a bar of 0.50 and 1.60 for predicting no change"}}, "caveats": ["The hybrid's gaps of these glasses can miss those of real films by about 2 eV either way. Silica's is 9.9 eV against a measured 8.9 (Afanas'ev and Stesmans, 2000), and MgO's barriers on GaN are 2.3 eV for holes and 0.1 for electrons, against a measured 1.2 and 2.8 (Supardan and colleagues, 2019)."], "caution": "Some of these results are doubtful; see the notes after them.", "quench_ps": 13.8, "partly_crystallised": false, "density_g_cm3": 2.23, "optical_permittivity_zz": 2.154, "gap_ev": {"r2scan": 5.382, "hse06": 6.483, "dielectric_dependent_pbe0": 9.473, "dielectric_dependent_pbe0_with_vibrations": 8.925}, "cations": {"Al": {"anions_around": 4.0, "median_bond_angstrom": 1.731}, "Si": {"anions_around": 4.0, "median_bond_angstrom": 1.62}}, "largest_force_left_ev_angstrom": 0.031, "structure_from_learned_potential": {"lattice_angstrom": [[11.983, 0.0, 0.0], [0.0, 11.983, 0.0], [0.0, 0.0, 11.983]], "sites_fractional": [["O", 0.996, 0.5746, 0.1493], ["O", 0.8627, 0.7694, 0.1308], ["O", 0.7018, 0.4779, 0.8137], ["Si", 0.4677, 0.8765, 0.1265], ["Al", 0.7215, 0.296, 0.5489], ["O", 0.8462, 0.6217, 0.7218], ["O", 0.6426, 0.3438, 0.4296], ["Si", 0.2154, 0.0058, 0.8844], ["Si", 0.2939, 0.739, 0.2763], ["O", 0.1732, 0.1903, 0.3911], ["Al", 0.933, 0.6642, 0.8453], ["O", 0.299, 0.0487, 0.982], ["O", 0.8789, 0.0007, 0.8316], ["Al", 0.6671, 0.8992, 0.2754], ["Si", 0.5949, 0.1652, 0.7191], ["Al", 0.1737, 0.2604, 0.5275], ["Si", 0.1818, 0.7457, 0.8508], ["O", 0.7773, 0.844, 0.6907], ["Si", 0.2773, 0.6245, 0.6721], ["O", 0.3027, 0.2568, 0.8302], ["O", 0.3793, 0.6427, 0.5872], ["O", 0.8582, 0.0595, 0.604], ["Si", 0.6686, 0.2775, 0.3097], ["Si", 0.139, 0.3299, 0.1458], ["O", 0.8946, 0.3829, 0.067], ["O", 0.7015, 0.9265, 0.9287], ["O", 0.1637, 0.5974, 0.6046], ["Al", 0.6317, 0.3645, 0.8772], ["O", 0.283, 0.5047, 0.4458], ["Si", 0.724, 0.535, 0.7001], ["O", 0.5171, 0.0478, 0.9196], ["O", 0.081, 0.5738, 0.4001], ["O", 0.7799, 0.5692, 0.1279], ["O", 0.6642, 0.3722, 0.0138], ["O", 0.2682, 0.0491, 0.7674], ["Si", 0.5014, 0.0997, 0.2637], ["Si", 0.4233, 0.0947, 0.0057], ["O", 0.3252, 0.4375, 0.9638], ["O", 0.5649, 0.2175, 0.2442], ["O", 0.9228, 0.1932, 0.9476], ["O", 0.7119, 0.7981, 0.3641], ["O", 0.6668, 0.6489, 0.6479], ["O", 0.5803, 0.0076, 0.3165], ["Si", 0.7826, 0.7228, 0.6402], ["O", 0.8608, 0.2791, 0.58], ["O", 0.4256, 0.2286, 0.0062], ["O", 0.0586, 0.7243, 0.8088], ["O", 0.6361, 0.1925, 0.5969], ["O", 0.9804, 0.1746, 0.7426], ["O", 0.0889, 0.0544, 0.8966], ["Si", 0.8742, 0.6441, 0.1807], ["Si", 0.9726, 0.1081, 0.8584], ["O", 0.1998, 0.8218, 0.3269], ["O", 0.8053, 0.9645, 0.2364], ["Si", 0.8347, 0.9028, 0.9292], ["O", 0.7055, 0.4461, 0.5959], ["O", 0.962, 0.1296, 0.3327], ["O", 0.189, 0.0279, 0.2301], ["O", 0.3764, 0.6914, 0.372], ["Al", 0.2538, 0.1527, 0.2652], ["Si", 0.3867, 0.5902, 0.4611], ["O", 0.0405, 0.2354, 0.1315], ["Al", 0.1178, 0.5558, 0.2615], ["O", 0.8874, 0.6682, 0.3117], ["O", 0.8978, 0.9525, 0.038], ["O", 0.4621, 0.0327, 0.13], ["O", 0.2268, 0.6405, 0.215], ["O", 0.593, 0.8515, 0.1599], ["O", 0.2963, 0.5268, 0.7647], ["O", 0.2729, 0.7407, 0.7474], ["O", 0.4384, 0.8487, 0.0005], ["O", 0.2251, 0.6463, 0.9358], ["Si", 0.0619, 0.1096, 0.4133], ["Si", 0.155, 0.5155, 0.4944], ["Si", 0.9921, 0.483, 0.0384], ["Si", 0.5932, 0.9578, 0.8544], ["O", 0.2484, 0.2554, 0.1623], ["O", 0.9545, 0.5506, 0.9321], ["Al", 0.45, 0.7669, 0.8846], ["Si", 0.7857, 0.6926, 0.3986], ["O", 0.7453, 0.1793, 0.3602], ["Al", 0.7897, 0.9847, 0.7023], ["O", 0.8284, 0.1785, 0.1424], ["Al", 0.8351, 0.1128, 0.2708], ["O", 0.0171, 0.8959, 0.2238], ["O", 0.8407, 0.7199, 0.5209], ["O", 0.5317, 0.8516, 0.8027], ["Al", 0.6328, 0.4888, 0.4635], ["Si", 0.3228, 0.5553, 0.8956], ["O", 0.124, 0.4127, 0.2484], ["Si", 0.9206, 0.2422, 0.0735], ["O", 0.0914, 0.9794, 0.4189], ["O", 0.384, 0.1227, 0.3172], ["O", 0.3725, 0.8233, 0.2024], ["O", 0.4906, 0.3723, 0.8462], ["O", 0.4378, 0.6272, 0.8992], ["O", 0.1212, 0.391, 0.5323], ["O", 0.2048, 0.8713, 0.898], ["Si", 0.3264, 0.1687, 0.7293], ["O", 0.8607, 0.7784, 0.898], ["O", 0.6493, 0.0304, 0.7455], ["O", 0.4609, 0.1481, 0.7206], ["Si", 0.9288, 0.1724, 0.6172], ["Si", 0.3871, 0.3254, 0.9131], ["Al", 0.7461, 0.429, 0.1108], ["O", 0.7187, 0.5794, 0.4014], ["O", 0.0454, 0.1641, 0.5409], ["O", 0.1079, 0.4144, 0.0369], ["Si", 0.9002, 0.8946, 0.1614], ["O", 0.4984, 0.5226, 0.4524], ["O", 0.6603, 0.2367, 0.8092], ["O", 0.2733, 0.2101, 0.615], ["O", 0.726, 0.373, 0.24], ["Si", 0.1285, 0.9296, 0.2961]]}, "structure_after_r2scan": {"lattice_angstrom": [[11.99, -0.159, -0.444], [-0.159, 11.666, -0.048], [-0.444, -0.048, 12.233]], "sites_fractional": [["O", 0.992, 0.5838, 0.1555], ["O", 0.8523, 0.7698, 0.1259], ["O", 0.689, 0.4907, 0.8094], ["Si", 0.4608, 0.8657, 0.1212], ["Al", 0.7129, 0.2897, 0.5492], ["O", 0.8435, 0.6199, 0.7184], ["O", 0.6434, 0.3389, 0.4229], ["Si", 0.2126, 0.0061, 0.8777], ["Si", 0.2989, 0.7409, 0.2858], ["O", 0.175, 0.1961, 0.4007], ["Al", 0.9395, 0.6621, 0.8409], ["O", 0.3055, 0.0465, 0.9727], ["O", 0.8813, 0.0084, 0.83], ["Al", 0.6689, 0.8977, 0.2644], ["Si", 0.5897, 0.1607, 0.7104], ["Al", 0.1692, 0.2685, 0.5329], ["Si", 0.1851, 0.7392, 0.8531], ["O", 0.7766, 0.8437, 0.686], ["Si", 0.2888, 0.6281, 0.6815], ["O", 0.3049, 0.2439, 0.8329], ["O", 0.3897, 0.6451, 0.6032], ["O", 0.8539, 0.0563, 0.6045], ["Si", 0.6664, 0.2756, 0.3041], ["Si", 0.1392, 0.3369, 0.1583], ["O", 0.8989, 0.3857, 0.0696], ["O", 0.7137, 0.9226, 0.9255], ["O", 0.1728, 0.6153, 0.6072], ["Al", 0.6301, 0.3683, 0.869], ["O", 0.2793, 0.5099, 0.4588], ["Si", 0.7177, 0.536, 0.6962], ["O", 0.5288, 0.0449, 0.9298], ["O", 0.0789, 0.5852, 0.4054], ["O", 0.7744, 0.5642, 0.1221], ["O", 0.6753, 0.3573, 0.0011], ["O", 0.2613, 0.0385, 0.7609], ["Si", 0.497, 0.0912, 0.2622], ["Si", 0.4317, 0.0894, 0.0057], ["O", 0.3262, 0.4286, 0.9651], ["O", 0.5556, 0.2147, 0.241], ["O", 0.9274, 0.204, 0.9386], ["O", 0.7156, 0.7998, 0.3571], ["O", 0.665, 0.6476, 0.631], ["O", 0.581, 0.9994, 0.3118], ["Si", 0.7834, 0.7223, 0.6313], ["O", 0.8549, 0.2783, 0.5724], ["O", 0.4346, 0.2269, 0.0114], ["O", 0.0674, 0.703, 0.795], ["O", 0.6263, 0.1798, 0.5892], ["O", 0.9828, 0.1847, 0.7369], ["O", 0.0943, 0.0676, 0.8919], ["Si", 0.8674, 0.6448, 0.1801], ["Si", 0.977, 0.1202, 0.8518], ["O", 0.2128, 0.832, 0.33], ["O", 0.8046, 0.9661, 0.2242], ["Si", 0.8474, 0.9076, 0.9264], ["O", 0.6991, 0.4393, 0.5972], ["O", 0.9644, 0.1335, 0.3245], ["O", 0.1773, 0.038, 0.2371], ["O", 0.3799, 0.698, 0.389], ["Al", 0.2551, 0.1597, 0.2791], ["Si", 0.3891, 0.5942, 0.4766], ["O", 0.0476, 0.2332, 0.1251], ["Al", 0.1104, 0.5598, 0.272], ["O", 0.8803, 0.6657, 0.3101], ["O", 0.91, 0.957, 0.0396], ["O", 0.4578, 0.0257, 0.1299], ["O", 0.2241, 0.638, 0.2291], ["O", 0.5897, 0.8443, 0.1493], ["O", 0.2956, 0.5242, 0.7687], ["O", 0.2933, 0.7439, 0.7686], ["O", 0.417, 0.8419, 0.9976], ["O", 0.2316, 0.6409, 0.9382], ["Si", 0.0616, 0.1121, 0.4125], ["Si", 0.1537, 0.527, 0.5014], ["Si", 0.9937, 0.4913, 0.0459], ["Si", 0.5981, 0.9569, 0.8589], ["O", 0.253, 0.2713, 0.1855], ["O", 0.9561, 0.5551, 0.9371], ["Al", 0.4345, 0.7649, 0.8787], ["Si", 0.7845, 0.6907, 0.3946], ["O", 0.7471, 0.1748, 0.3445], ["Al", 0.7846, 0.9877, 0.702], ["O", 0.8319, 0.1792, 0.1283], ["Al", 0.8359, 0.1183, 0.2569], ["O", 0.0152, 0.8858, 0.2296], ["O", 0.8422, 0.7191, 0.5187], ["O", 0.5266, 0.8492, 0.8114], ["Al", 0.6293, 0.4862, 0.4636], ["Si", 0.3275, 0.5494, 0.9005], ["O", 0.109, 0.4124, 0.2608], ["Si", 0.9252, 0.2432, 0.0658], ["O", 0.0918, 0.9793, 0.4202], ["O", 0.3857, 0.1111, 0.3195], ["O", 0.3774, 0.8134, 0.2051], ["O", 0.4866, 0.3713, 0.849], ["O", 0.4437, 0.6223, 0.909], ["O", 0.116, 0.4009, 0.5399], ["O", 0.1879, 0.8706, 0.8951], ["Si", 0.3239, 0.1608, 0.7293], ["O", 0.8836, 0.7854, 0.8913], ["O", 0.6475, 0.0294, 0.7497], ["O", 0.4571, 0.1389, 0.7193], ["Si", 0.9274, 0.1731, 0.6114], ["Si", 0.3907, 0.3193, 0.9166], ["Al", 0.7479, 0.4188, 0.107], ["O", 0.7118, 0.576, 0.3984], ["O", 0.0396, 0.1667, 0.5369], ["O", 0.1123, 0.4287, 0.0543], ["Si", 0.8995, 0.8963, 0.1584], ["O", 0.4947, 0.5186, 0.4664], ["O", 0.659, 0.2478, 0.7902], ["O", 0.2695, 0.2128, 0.6193], ["O", 0.7208, 0.3713, 0.2339], ["Si", 0.1283, 0.9318, 0.3007]]}, "notes_on_the_results": {"known_limit": "Against 12 measured cases on GaN and SiC, ten of this method's conduction edges were within about 0.8 eV, as often high as low. MgO's was about 3 eV too low, and that of an oxide of Al and Ti 1.5 eV too high. So a change in the barrier for electrons between insulators was no better than predicting none. "}, "run_times": ["r²SCAN and HSE06 on the channel's crystal in our DFT code (4 atoms): 11 s on 16 vCPUs (Intel Xeon).", "melt, quench and vibrations of the glass with PET-MAD, 6 runs (114 atoms): 998 to 3,211 s each on 4 vCPUs (AMD EPYC, Intel Xeon).", "r²SCAN relaxation of the glass in our DFT code, 6 runs (114 atoms): 89 to 119 s each on 16 vCPUs (AMD EPYC).", "levels of the glass in our DFT code, once with HSE06 and twice with dielectric-dependent PBE0, 6 runs (114 atoms): 182 to 553 s each on 16 vCPUs (AMD EPYC).", "melt and quench of the insulator on the channel with PET-MAD, 10 runs (291 atoms): 747 to 2,075 s each on 16 vCPUs (AMD EPYC, Intel Xeon).", "r²SCAN relaxation of the stack in our DFT code, 10 runs (381 atoms): 231 to 730 s each on 16 vCPUs (AMD EPYC)."]}